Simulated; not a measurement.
{"formula": "FePdAs", "space_group": "P2_1/m", "property": "relaxed structure and formation energy", "method": {"name": "r²SCAN", "program": "dft", "known_error": "On magnetic metals in our tests, it missed measured formation enthalpies by 0.08 eV per atom and volumes by 2% on average. Its competing phases and elements may have used any of our builds. Put on one zero, their energies agreed within 0.13 meV per atom in nine of ten, but about one magnetic run in fifty ended in another state."}, "notes": ["A learned potential took the relaxation's first steps, and DFT finished it. No distortion of lower symmetry was looked for, except any that an order of spins or orbitals brings, so the crystal may be unstable against one.", "The hull is built from a list of measured and predicted phases of these elements, in the same method. Most of those were relaxed by a learned potential and then loosely by DFT, which in a few left the potential's cell as it was.", "In our tests the cohesive energies of 22 transition metals missed by 0.4 eV per atom on average, and a compound carries its elements' errors in proportion.", "The states at the Fermi level are averaged over about 0.1 eV.", "r²SCAN puts the magnetic metals Cr, Fe and Co too low in energy beside many of their compounds, so one that has been made can seem unstable, most of all where that element is among its competing phases. In our tests, the formation energies of CoSb, Co₂P, Zr₂Co, HfCo₂, FeGe, FeSi and Cr₃Si lay about 0.1 to 0.2 eV per atom above measured ones, but those of Pt's alloys with Cr or Fe (CrPt₃, FePt, FePt₃ and Fe₃Pt) lay about as far below.", "In square sheets of Fe in tetrahedra, r²SCAN gives moments that are too large, and often a gap. Real crystals with such sheets are mostly metals, with smaller moments or, as in FeSe and LiFeAs, no magnetic order.", "r²SCAN can give a metal moments that are too large, or that the real one lacks, and can choose the wrong order."], "caution": "Some of these results are doubtful; see the notes after them.", "structure": {"cell": {"a": 3.841, "b": 3.681, "c": 6.251, "beta": 96.36}, "sites": [["Fe", "2e", 0.2229, 0.25, 0.0008], ["Pd", "2e", 0.6982, 0.25, 0.6603], ["As", "2e", 0.761, 0.25, 0.2595]], "relaxed_in": "r²SCAN", "before_relaxation": {"source": "a calculated one from the Alexandria database", "space_group": "P4/nmm", "origin_choice": 2, "cell": {"a": 3.708, "c": 6.221}, "sites": [["Fe", "2a", 0.75, 0.25, 0], ["Pd", "2c", 0.25, 0.25, 0.3628], ["As", "2c", 0.25, 0.25, 0.7625]]}}, "values": {"formation_energy_eV_per_atom": -0.191, "energy_above_hull_meV_per_atom": 51, "cohesive_energy_eV_per_atom": 4.07, "band_gap_eV": 0.0, "states_at_fermi_level_per_eV_per_atom": 0.45, "unenhanced_sommerfeld_coefficient_mJ_per_K2_per_mol_of_atoms": 1.05, "density_g_per_cm3": 8.97, "volume_Å3_per_atom": 14.64, "magnetic_order": "antiferromagnetic", "kind_of_order_is_decided_in_this_method": true, "net_moment_μB_per_formula_unit": 0.0, "dimensions_of_bonding": 3, "is_polar": false, "nearest_neighbours_Å": {"Fe–As": 2.46, "Pd–As": 2.54}, "neighbours": {"Fe": "4 As (2 at 2.46, 1 at 2.48 and 1 at 2.53 Å), 4 Fe (2 at 2.51 and 2 at 2.82 Å) and 4 Pd (1 at 2.76, 2 at 2.80 and 1 at 2.95 Å) [FeAs₄ tetrahedron, angles 97 to 120°]", "Pd": "5 As (1 at 2.54, 2 at 2.64 and 2 at 2.78 Å), 4 Fe (1 at 2.76, 2 at 2.80 and 1 at 2.95 Å) and 2 Pd at 3.01 Å", "As": "4 Fe (2 at 2.46, 1 at 2.48 and 1 at 2.53 Å) and 5 Pd (1 at 2.54, 2 at 2.64 and 2 at 2.78 Å)"}, "lowest_mixture_of_other_formulas": [{"formula": "Fe14As", "space_group": "P-1", "share_of_atoms": 0.357, "formation_energy_eV_per_atom": -0.029, "structure_is_from": "our own calculations"}, {"formula": "Pd7As3", "space_group": "R-3", "share_of_atoms": 0.325, "formation_energy_eV_per_atom": -0.376, "structure_is_by_analogy": true}, {"formula": "PdAs2", "space_group": "Pa-3", "share_of_atoms": 0.318, "formation_energy_eV_per_atom": -0.345, "structure_is_from": "the Materials Project"}], "energy_above_that_mixture_meV_per_atom": 51}, "notes_on_the_results": {"notes": ["The crystal's relaxation began in space group P4/nmm with 6 atoms in the primitive cell, and didn't keep that symmetry.", "Through its 4 As, Fe shares edges with 4 Fe and 4 Pd, and corners with 4 Fe (Fe–As–Fe 97 to 100°) and 12 Pd. Through its 5 As, Pd shares edges with 4 Fe and 8 Pd, and corners with 12 Fe and 4 Pd (Pd–As–Pd 159°).", "The formation energy is relative to ferromagnetic bcc Fe, fcc Pd (ferromagnetic in r²SCAN, unlike the real metal; the moments lower that metal by about 10 meV per Pd atom) and black As (not its usual form).", "Another structure of this formula, one built by analogy in space group P-62m, lies 9 meV per atom below the crystal. That structure has a formation energy of −0.200 eV per atom and 14.5 Å³ per atom, and is listed with 9 atoms in its primitive cell. On its own mesh of k-points, that structure's gap is zero in r²SCAN (a full calculation may find another magnetic order, and a gap that differs by about 1 eV).", "Against the structure on which the magnetic orders were first compared, the lowest one's relaxation strains the crystal by up to 6.0% and shifts atoms by up to 0.24 Å."]}, "run_times": {"relaxation_and_ground_state": ["The learned potential PET-OMat, first guess at the structure, which DFT may not use (6 atoms): 9 s on 4 vCPUs (Intel Xeon).", "r²SCAN single point, 8 runs: from 7 s (6 atoms, 486 k-points, light settings) to 25 s (12 atoms, 256 k-points, spin-polarised, light settings) on 4 vCPUs (AMD EPYC), summing to 1.9 min.", "r²SCAN single point, 12 runs (spin-polarised): from 10 s (12 atoms, 243 k-points, light settings) to 24 s (12 atoms, 512 k-points) on 16 vCPUs (AMD EPYC), summing to 3.4 min.", "r²SCAN relaxation, 8 runs (spin-polarised): from 13 s (6 atoms, 968 k-points, 5 steps) to 46 s (12 atoms, 224 k-points, 12 steps) on 16 vCPUs (AMD EPYC), summing to 3.6 min.", "r²SCAN single point with band energies (12 atoms, 512 k-points, bands at 381 k-points, spin-polarised): 61 s on 16 vCPUs (AMD EPYC).", "Together these used 2.3 vCPU-hours."]}}